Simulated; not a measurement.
{"formula": "BaCaCuO3", "space_group": "C2/m", "property": "band gap and magnetic moments under pressure", "method": {"name": "r²SCAN, from cells of slightly less and more volume with the shape and atoms relaxed, at 0 K", "program": "dft", "known_error": "In our tests of r²SCAN on nine mostly stiff crystals without moments, the gap's dE/d ln V was on average 1.0 eV from the measured one and its dE/dP 7 meV per GPa, though a soft crystal's error per GPa can be many times that, and those tests say nothing of a magnet's slopes."}, "notes": ["The remaining notes are on the crystal's structure and ground state.", "r²SCAN can choose the wrong magnetic order, or give one to a crystal that really has none."], "caution": "Some of these results are doubtful; see the notes after them.", "structure": {"cell": {"a": 12.998, "b": 3.91, "c": 7.148, "beta": 105.47}, "sites": [["Ba", "4i", 0.1447, 0, 0.0771], ["Ca", "4i", 0.1484, 0, 0.5685], ["Cu", "4i", 0.498, 0, 0.7137], ["O", "4i", 0.001, 0, 0.2859], ["O", "4i", 0.3418, 0, 0.6483], ["O", "4i", 0.3481, 0, 0.2024]], "relaxed_in": "r²SCAN", "starting_structure": "a calculated one from the Alexandria database"}, "values": {"gap_slope_with_pressure_meV_per_GPa": -0.2, "gap_slope_with_log_volume_eV": 0.02, "least_direct_gap_slope_with_log_volume_eV": -0.07, "log_moment_slope_with_log_volume": 0.1, "hydrostatic_bulk_modulus_GPa": 103}, "ground_state": {"method": "r²SCAN", "program": "dft", "energy_above_hull_meV_per_atom": 39, "band_gap_eV": 1.09, "magnetic_order": "antiferromagnetic"}, "notes_on_the_results": {"notes": ["With 2% less and more volume (steps of 0.02 in ln V), and the shape and atoms relaxed, in the same magnetic order, the pressure changes by +2.16 and −1.97 GPa, which is a bulk modulus of 103 GPa. Each 1% of volume changes a by 0.29%, b by 0.31% and c by 0.43%, and the angles too.", "The r²SCAN gap changes by −1 meV when squeezed and by 0 meV when stretched, so dE/d ln V is 0.02 eV and dE/dP is −0.2 meV per GPa.", "The least direct gap changes by +1 meV when squeezed and by −2 meV when stretched, so its dE/d ln V is −0.07 eV and its dE/dP is 0.6 meV per GPa.", "The integral of the spin density's size, which is 0.12 μB per atom, changes by −0.23% when squeezed and by +0.15% when stretched, so d ln m/d ln V is 0.10.", "A slope of under 1 eV in the volume is within the method's error, so even its sign is unsure.", "The remaining notes are on the crystal's structure and ground state.", "Without a U, the gap in r²SCAN of a compound with moments on an open d shell can be several times too narrow."]}, "run_times": {"this_property": ["r²SCAN relaxation in a fixed cell, 9 runs (24 atoms, 120 k-points, spin-polarised): from 31 s (1 step) to 66 s (4 steps) on 16 vCPUs (AMD EPYC), summing to 7.4 min.", "r²SCAN single point with band energies, 3 runs (24 atoms, 120 k-points, spin-polarised): from 48 s to 54 s (both of those: bands at 79 k-points) on 16 vCPUs (AMD EPYC), summing to 2.5 min.", "Together these used 2.6 vCPU-hours."]}}